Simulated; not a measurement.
{"formula": "Hf6PtBi", "space_group": "Pm-3", "property": "plasma frequency and Fermi velocity", "method": {"name": "r²SCAN", "program": "The DFT code and BoltzTraP2 26.3.1", "known_error": "In our tests on 28 metals, its plasma frequencies missed the measured ones by 13% in the median and were mostly too high, most of all in the magnets Fe and FeSn, at 1.7 and 2.6 times the measured."}, "notes": ["BoltzTraP2 interpolated the bands from 88 irreducible k-points. The sums over the Fermi surface are at 300 K, without spin–orbit coupling. The plasma frequency is Drude's, unscreened. All electrons are taken to have one mean free path λ, which isn't calculated. Correlations that make electrons heavier are left out."], "values": {"plasma_frequency_eV": 2.31, "rms_fermi_velocity_1e5_m_per_s": 2.57, "resistivity_times_mean_free_path_1e-16_ohm_m2": 26.9}, "structure": {"cell": {"a": 5.502}, "sites": [["Hf", "6f", 0.2419, 0, 0.5], ["Pt", "1a", 0, 0, 0], ["Bi", "1b", 0.5, 0.5, 0.5]], "relaxed_in": "r²SCAN", "starting_structure": "a calculated one from the Alexandria database"}, "ground_state": {"method": "r²SCAN", "program": "dft", "energy_above_hull_meV_per_atom": 91, "magnetic_order": "none"}, "notes_on_the_results": {"notes": ["On their own k-mesh, these sums have 0.65 states per eV and atom at the Fermi level."]}, "run_times": {"this_property": ["r²SCAN single point with band energies, 2 runs (8 atoms, 250 k-points): 9 s (bands at 35 k-points) and 13 s (bands at 88 k-points) on 4 vCPUs (AMD EPYC).", "r²SCAN single point with band energies (8 atoms, 250 k-points, bands at 320 k-points): 26 s on 16 vCPUs (Intel Xeon).", "BoltzTraP2, band interpolation and Boltzmann transport, 2 runs (8 atoms): 3 s (9 bands, 35 irreducible k-points) and 3 s (8 bands, 88 irreducible k-points) on 4 vCPUs (Intel Xeon).", "Together these used 8.8 vCPU-minutes."]}}